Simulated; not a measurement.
{"formula": "Ga2S3", "space_group": "P6_1", "property": "point defect", "of": {"defect": "interstitial H"}, "method": {"name": "r²SCAN supercell at one k-point, searched from several starting structures in PBEsol, corrected for its size, and set against HSE06's band edges", "program": "VASP 6.6.1, with our DFT code for the band edges and the permittivity, and pydefect 0.10.1 for the correction", "known_error": "Hydrogen's levels were 0.07 eV from measured ones on average in eight semiconductors; formation energies were 0.5 eV off for Schottky and Frenkel pairs, nearly all in halides, and a like calculation of neutral oxygen vacancies was 0.8 eV off."}, "notes": ["Charges from +1 to −1 were calculated, in a supercell of 90 atoms whose images lie 11.2 Å apart. There, at one mean-value k-point, away from Γ, VASP relaxed twelve defect structures with PBEsol, and then, with r²SCAN, the best at each charge that the defect held. A relaxation stops, often at its first step in the second functional, once it is predicted to gain under 4 meV more in the first or 8 meV in the second, and that gain is counted. One that runs out of steps may have up to 50 meV left. The size correction (after Kumagai and Oba) uses a static permittivity of 8.5 to 10.9 by axis.", "Only its likeliest places were calculated, so a lower one may have been missed. Only the nearest neighbours are listed, so longer bonds may be left out. HSE06 often makes so wide a gap too narrow, by a few tenths of an eV or, in the widest, by over 2 eV, so levels may lie further from one edge or both than is given, and one just inside the true gap may be missed. The edges' error also passes into the formation energies of charged states, and of those with a shallow or localised carrier.", "The remaining notes are on the crystal's structure and ground state.", "The gap in r²SCAN is typically 20 to 30% too narrow, by our tests."], "caution": "Some of these results are doubtful; see the notes after them.", "values": {"host_band_gap_eV": 2.93, "stable_charges": [1, -1], "transition_levels": [{"charges": "+1/-1", "above_valence_band_eV": 2.03, "below_conduction_band_eV": 0.9}], "formation_energy_with_fermi_level_at_valence_band_top_eV": {"+1": -0.35, "-1": 3.71}, "formation_energy_with_fermi_level_in_mid_gap_eV": 1.12, "growth_for_these_energies": {"favours_the_defect": "most", "chemical_potentials_from_elements_at_0_K_eV": {"H": -0.71}, "in_equilibrium_with": ["H₂ gas at 1000 K and 1 bar"]}}, "structure": {"cell": {"a": 6.477, "c": 18.14}, "sites": [["Ga", "6a", 0.0055, 0.3316, 0], ["Ga", "6a", 0.0183, 0.364, 0.6636], ["S", "6a", 0.0014, 0.3457, 0.872], ["S", "6a", 0.0149, 0.3337, 0.5363], ["S", "6a", 0.0138, 0.6744, 0.7113]], "relaxed_in": "r²SCAN", "starting_structure": "a calculated one from the Materials Cloud three-dimensional crystals database, as copied in the data set Massive Atomic Diversity"}, "ground_state": {"method": "r²SCAN", "program": "our DFT code", "energy_above_hull_meV_per_atom": 0, "magnetic_order": "none"}, "notes_on_the_results": {"notes": ["Aligned by the mean electrostatic potential, HSE06's valence-band top lies 0.42 eV below r²SCAN's, and its conduction-band bottom 0.20 eV above r²SCAN's, whose gap is 2.31 eV with the supercell's settings. Unless it is said below, a deep level stays put while those edges move, so its depth changes by that edge's shift.", "The level (+1/−1) takes more than one electron at once (negative U), and there the charge 0 lies 0.23 eV higher with its electron self-trapped (and its self-interaction taken out).", "At a charge of +1, it has 1 S at 1.40 Å. At a charge of −1, it has 1 Ga at 1.50 Å, and one Ga atom has moved 1.0 Å towards it.", "The following capture's numbers are only for information, and aren't settled, since one of its two states is never stable. At a charge of 0 the defect can capture a hole from the valence-band top, which frees 2.27 eV. The atoms then move, by 4.4 amu^½ Å in mass-weighted distance, and give 0.87 eV to phonons, so the emission peaks at 1.39 eV. Of that relaxation, 0.10 eV is the correction for the cell's size, mostly for the ions' polarisation beyond it. The motion and its forces are only those within the cell. By the forces that set off that motion, the phonons' mean energy is 40 meV, and so the Huang–Rhys factor is 22. That makes the band 0.44 eV wide at half its height in the cold, and 0.55 eV at 300 K. The two states' parabolas cross 0.56 eV up, which is the classical barrier to capture without light. Any error in HSE06's gap passes into these energies. This capture is at the level (+1/0), 2.27 eV above the valence-band top and 0.66 eV below the conduction-band bottom. That isn't among the levels above, since the state at a charge of 0 misses being stable by 0.23 eV where it comes nearest. In that state the electron traps itself. 41% of its orbital is on one Ga, with 38% in all on three S nearby. The Ga's 4 bonds to S, of 2.27 to 2.33 Å, lengthen by between 0.14 and 0.19 Å. The Ga moves 0.21 Å relative to those neighbours.", "With the Fermi level at the valence-band top, the formation energy is 1.92 eV at a charge of 0. By these runs that charge is never stable.", "H₂ is taken as no richer than at 1000 K and 1 bar, and all else is at 0 K. Steam and hydrogen's other gaseous compounds are counted only as solids at 0 K, so in a crystal that hydrogen reduces easily the true formation energy is higher. With the Fermi level less than 0.35 eV above the valence-band top its energy is below zero, so it would form until it had pushed the Fermi level back."]}, "run_times": {"this_property": ["Our DFT code, r²SCAN single point (30 atoms, 32 k-points): 25 s on 4 vCPUs (AMD EPYC).", "Our DFT code, HSE06 single point with band energies (30 atoms, 32 k-points, bands at 2 k-points): 3.2 min on 32 vCPUs (AMD EPYC).", "Our DFT code, r²SCAN single point with band energies (30 atoms, 50 k-points, bands at 4 k-points): 13 s on 16 vCPUs (AMD EPYC).", "Our DFT code, r²SCAN DFPT Γ-point phonons, permittivity and Born charges with their ground state (30 atoms, 50 k-points, further k-points of its own for the field's response): 4.8 min on 16 vCPUs (AMD EPYC).", "pydefect, finite-size charge corrections, 18 runs: 2 to 3 s each on 4 vCPUs, summing to 46 s.", "Its runs, timed or not, include those on the perfect crystal, and any on an element, but not those behind its hull of competing phases."]}}